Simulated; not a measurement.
{"formula": "Cs2ZnI4", "space_group": "Pnma", "property": "infrared spectrum", "method": {"name": "r²SCAN+rVV10, from the harmonic vibrations at Γ and the Born charges, with the response to a field in r²SCAN", "program": "dft", "known_error": "In our tests of r²SCAN on 200 measured infrared and Raman lines of 41 crystals, half of the frequencies were within 1.6% and nine in ten within 7%, soft ones worst, but no intensity was compared with a measurement."}, "notes": ["By symmetry, the optical modes are 13Ag + 8B1g + 13B2g + 8B3g, seen in Raman spectra alone; 12B1u + 7B2u + 12B3u, seen in infrared spectra alone; and 8Au, seen in neither.", "Only a few kinds of bond are examined in naming a mode's motion, so it may also stretch others.", "The lines are at their harmonic, transverse frequencies. Stability away from Γ wasn't calculated. Intensities are areas, averaged over directions and for a mole of the formula as it's written. A relative one has the largest as 100, and is null where symmetry forbids the line. Brackets give the direction of the field that is absorbed. Only the main shares of the kinetic energy are given.", "The values leave out spin–orbit coupling.", "The remaining notes are on the crystal's structure and ground state.", "The gap of a halide in r²SCAN+rVV10 is typically 25 to 35% too narrow, by our tests.", "With spin–orbit coupling a gap in r²SCAN+rVV10 is usually too narrow, so it needn't be nearer the real one than the gap without."], "caution": "Some of these results are doubtful; see the notes after them.", "structure": {"cell": {"a": 10.803, "b": 8.212, "c": 14.241}, "sites": [["Cs", "4c", 0.0258, 0.25, 0.1633], ["Cs", "4c", 0.3684, 0.25, 0.8996], ["Zn", "4c", 0.263, 0.25, 0.578], ["I", "4c", 0.0023, 0.25, 0.8949], ["I", "4c", 0.1882, 0.25, 0.404], ["I", "8d", 0.1685, 0.5088, 0.6539]], "relaxed_in": "r²SCAN+rVV10", "starting_structure": "a calculated one from the Materials Project"}, "values": {"infrared_active_lines": 31, "strongest_line_cm-1": 183, "its_intensity_km_per_mol": 85.4, "total_intensity_km_per_mol": 370, "highest_polar_longitudinal_frequency_cm-1": 194, "lines": [{"frequency_cm-1": 8, "symmetry": "B3g", "relative_intensity": null, "raman_active": true, "kinetic_energy": "I 96%", "motion": "turns ZnI₄ groups"}, {"frequency_cm-1": 11, "symmetry": "Ag", "relative_intensity": null, "raman_active": true, "kinetic_energy": "I 62%, Cs 34%"}, {"frequency_cm-1": 12, "symmetry": "B1g", "relative_intensity": null, "raman_active": true, "kinetic_energy": "I 90%", "motion": "turns ZnI₄ groups"}, {"frequency_cm-1": 14, "symmetry": "B2u (∥ b)", "relative_intensity": 2, "raman_active": false, "kinetic_energy": "I 93%", "motion": "turns ZnI₄ groups"}, {"frequency_cm-1": 16, "symmetry": "B1u (∥ c)", "relative_intensity": 4, "raman_active": false, "kinetic_energy": "I 57%, Cs 37%", "motion": "shifts ZnI₄ groups"}, {"frequency_cm-1": 17, "symmetry": "B2g", "relative_intensity": null, "raman_active": true, "kinetic_energy": "Cs 51%, I 46%"}, {"frequency_cm-1": 18, "symmetry": "Au", "relative_intensity": null, "raman_active": false, "kinetic_energy": "I 69%, Cs 25%", "motion": "shifts ZnI₄ groups"}, {"frequency_cm-1": 20, "symmetry": "B3u (∥ a)", "relative_intensity": 2, "raman_active": false, "kinetic_energy": "Cs 79%, I 21%"}, {"frequency_cm-1": 21, "symmetry": "Au", "relative_intensity": null, "raman_active": false, "kinetic_energy": "I 79%, Cs 19%", "motion": "turns ZnI₄ groups"}, {"frequency_cm-1": 24, "symmetry": "Ag", "relative_intensity": null, "raman_active": true, "kinetic_energy": "Cs 82%, I 17%"}, {"frequency_cm-1": 24, "symmetry": "B1u (∥ c)", "relative_intensity": 10, "raman_active": false, "kinetic_energy": "Cs 76%, I 21%"}, {"frequency_cm-1": 26, "symmetry": "B1g", "relative_intensity": null, "raman_active": true, "kinetic_energy": "Cs 58%, I 40%"}, {"frequency_cm-1": 26, "symmetry": "B3g", "relative_intensity": null, "raman_active": true, "kinetic_energy": "I 72%, Cs 24%"}, {"frequency_cm-1": 28, "symmetry": "Au", "relative_intensity": null, "raman_active": false, "kinetic_energy": "I 65%, Cs 35%", "motion": "turns ZnI₄ groups"}, {"frequency_cm-1": 29, "symmetry": "B3g", "relative_intensity": null, "raman_active": true, "kinetic_energy": "I 58%, Cs 37%", "motion": "shifts ZnI₄ groups"}, {"frequency_cm-1": 30, "symmetry": "Ag", "relative_intensity": null, "raman_active": true, "kinetic_energy": "I 72%, Cs 18%", "motion": "shifts ZnI₄ groups"}, {"frequency_cm-1": 32, "symmetry": "B2g", "relative_intensity": null, "raman_active": true, "kinetic_energy": "Cs 73%, I 25%"}, {"frequency_cm-1": 32, "symmetry": "B1g", "relative_intensity": null, "raman_active": true, "kinetic_energy": "I 59%, Cs 38%"}, {"frequency_cm-1": 33, "symmetry": "B3u (∥ a)", "relative_intensity": 0, "raman_active": false, "kinetic_energy": "I 58%, Cs 40%"}, {"frequency_cm-1": 33, "symmetry": "B2u (∥ b)", "relative_intensity": 13, "raman_active": false, "kinetic_energy": "I 73%, Cs 26%", "motion": "turns ZnI₄ groups"}, {"frequency_cm-1": 34, "symmetry": "Au", "relative_intensity": null, "raman_active": false, "kinetic_energy": "Cs 56%, I 44%"}, {"frequency_cm-1": 36, "symmetry": "B2g", "relative_intensity": null, "raman_active": true, "kinetic_energy": "I 78%", "motion": "shifts ZnI₄ groups"}, {"frequency_cm-1": 37, "symmetry": "B3g", "relative_intensity": null, "raman_active": true, "kinetic_energy": "Cs 70%, I 30%"}, {"frequency_cm-1": 38, "symmetry": "B2u (∥ b)", "relative_intensity": 8, "raman_active": false, "kinetic_energy": "Cs 79%, I 21%"}, {"frequency_cm-1": 39, "symmetry": "B3g", "relative_intensity": null, "raman_active": true, "kinetic_energy": "I 52%, Cs 44%"}, {"frequency_cm-1": 40, "symmetry": "B1g", "relative_intensity": null, "raman_active": true, "kinetic_energy": "I 90%", "motion": "turns ZnI₄ groups"}, {"frequency_cm-1": 40, "symmetry": "Ag", "relative_intensity": null, "raman_active": true, "kinetic_energy": "I 57%, Cs 43%"}, {"frequency_cm-1": 40, "symmetry": "B1u (∥ c)", "relative_intensity": 4, "raman_active": false, "kinetic_energy": "I 83%, Cs 17%", "motion": "turns ZnI₄ groups"}, {"frequency_cm-1": 41, "symmetry": "B2g", "relative_intensity": null, "raman_active": true, "kinetic_energy": "I 54%, Cs 36%"}, {"frequency_cm-1": 42, "symmetry": "Ag", "relative_intensity": null, "raman_active": true, "kinetic_energy": "I 58%, Cs 34%"}, {"frequency_cm-1": 43, "symmetry": "B3u (∥ a)", "relative_intensity": 4, "raman_active": false, "kinetic_energy": "I 59%, Cs 35%", "motion": "shifts ZnI₄ groups"}, {"frequency_cm-1": 44, "symmetry": "B2u (∥ b)", "relative_intensity": 9, "raman_active": false, "kinetic_energy": "I 63%, Cs 34%"}, {"frequency_cm-1": 44, "symmetry": "Au", "relative_intensity": null, "raman_active": false, "kinetic_energy": "I 53%, Cs 45%"}, {"frequency_cm-1": 46, "symmetry": "B1g", "relative_intensity": null, "raman_active": true, "kinetic_energy": "Cs 69%, I 30%"}, {"frequency_cm-1": 47, "symmetry": "B2g", "relative_intensity": null, "raman_active": true, "kinetic_energy": "I 69%, Cs 30%"}, {"frequency_cm-1": 48, "symmetry": "B3u (∥ a)", "relative_intensity": 1, "raman_active": false, "kinetic_energy": "I 66%, Cs 22%"}, {"frequency_cm-1": 51, "symmetry": "B1u (∥ c)", "relative_intensity": 7, "raman_active": false, "kinetic_energy": "Cs 61%, I 38%"}, {"frequency_cm-1": 53, "symmetry": "Ag", "relative_intensity": null, "raman_active": true, "kinetic_energy": "Cs 54%, I 41%"}, {"frequency_cm-1": 54, "symmetry": "B3u (∥ a)", "relative_intensity": 10, "raman_active": false, "kinetic_energy": "Cs 64%, I 35%"}, {"frequency_cm-1": 55, "symmetry": "B2g", "relative_intensity": null, "raman_active": true, "kinetic_energy": "Cs 66%, I 30%"}, {"frequency_cm-1": 57, "symmetry": "Au", "relative_intensity": null, "raman_active": false, "kinetic_energy": "I 82%", "motion": "bends ZnI₄ groups"}, {"frequency_cm-1": 58, "symmetry": "B1u (∥ c)", "relative_intensity": 0, "raman_active": false, "kinetic_energy": "I 43%, Cs 40%, Zn 17%"}, {"frequency_cm-1": 58, "symmetry": "B2u (∥ b)", "relative_intensity": 12, "raman_active": false, "kinetic_energy": "I 81%, Cs 18%"}, {"frequency_cm-1": 60, "symmetry": "B1g", "relative_intensity": null, "raman_active": true, "kinetic_energy": "I 82%, Cs 18%", "motion": "bends ZnI₄ groups"}, {"frequency_cm-1": 60, "symmetry": "Ag", "relative_intensity": null, "raman_active": true, "kinetic_energy": "Cs 48%, I 42%"}, {"frequency_cm-1": 62, "symmetry": "B3g", "relative_intensity": null, "raman_active": true, "kinetic_energy": "I 84%", "motion": "bends ZnI₄ groups"}, {"frequency_cm-1": 62, "symmetry": "B3u (∥ a)", "relative_intensity": 8, "raman_active": false, "kinetic_energy": "I 59%, Cs 27%", "motion": "bends ZnI₄ groups"}, {"frequency_cm-1": 63, "symmetry": "B1u (∥ c)", "relative_intensity": 11, "raman_active": false, "kinetic_energy": "Cs 50%, I 49%"}, {"frequency_cm-1": 65, "symmetry": "B2g", "relative_intensity": null, "raman_active": true, "kinetic_energy": "I 50%, Cs 41%"}, {"frequency_cm-1": 66, "symmetry": "B3u (∥ a)", "relative_intensity": 1, "raman_active": false, "kinetic_energy": "I 59%, Cs 32%"}, {"frequency_cm-1": 67, "symmetry": "B1g", "relative_intensity": null, "raman_active": true, "kinetic_energy": "I 79%, Zn 18%", "motion": "bends ZnI₄ groups"}, {"frequency_cm-1": 67, "symmetry": "B1u (∥ c)", "relative_intensity": 11, "raman_active": false, "kinetic_energy": "I 80%", "motion": "bends ZnI₄ groups"}, {"frequency_cm-1": 68, "symmetry": "B2g", "relative_intensity": null, "raman_active": true, "kinetic_energy": "I 62%, Cs 31%", "motion": "bends ZnI₄ groups"}, {"frequency_cm-1": 69, "symmetry": "B2u (∥ b)", "relative_intensity": 3, "raman_active": false, "kinetic_energy": "I 79%, Zn 17%", "motion": "bends ZnI₄ groups"}, {"frequency_cm-1": 70, "symmetry": "B3g", "relative_intensity": null, "raman_active": true, "kinetic_energy": "I 79%", "motion": "bends ZnI₄ groups"}, {"frequency_cm-1": 70, "symmetry": "Au", "relative_intensity": null, "raman_active": false, "kinetic_energy": "I 78%", "motion": "bends ZnI₄ groups"}, {"frequency_cm-1": 71, "symmetry": "Ag", "relative_intensity": null, "raman_active": true, "kinetic_energy": "I 66%, Cs 24%", "motion": "bends ZnI₄ groups"}, {"frequency_cm-1": 71, "symmetry": "B1u (∥ c)", "relative_intensity": 2, "raman_active": false, "kinetic_energy": "I 54%, Cs 30%, Zn 16%", "motion": "bends ZnI₄ groups"}, {"frequency_cm-1": 73, "symmetry": "B2g", "relative_intensity": null, "raman_active": true, "kinetic_energy": "I 72%, Cs 19%", "motion": "bends ZnI₄ groups"}, {"frequency_cm-1": 74, "symmetry": "Ag", "relative_intensity": null, "raman_active": true, "kinetic_energy": "I 61%, Cs 31%", "motion": "bends ZnI₄ groups"}, {"frequency_cm-1": 75, "symmetry": "B3u (∥ a)", "relative_intensity": 7, "raman_active": false, "kinetic_energy": "I 60%, Cs 35%", "motion": "bends ZnI₄ groups"}, {"frequency_cm-1": 79, "symmetry": "Ag", "relative_intensity": null, "raman_active": true, "kinetic_energy": "I 64%, Cs 31%", "motion": "bends ZnI₄ groups"}, {"frequency_cm-1": 81, "symmetry": "B2g", "relative_intensity": null, "raman_active": true, "kinetic_energy": "I 54%, Cs 41%"}, {"frequency_cm-1": 82, "symmetry": "B3u (∥ a)", "relative_intensity": 25, "raman_active": false, "kinetic_energy": "I 59%, Cs 33%", "motion": "bends ZnI₄ groups"}, {"frequency_cm-1": 82, "symmetry": "B1u (∥ c)", "relative_intensity": 0, "raman_active": false, "kinetic_energy": "I 55%, Cs 41%"}, {"frequency_cm-1": 131, "symmetry": "B3u (∥ a)", "relative_intensity": 2, "raman_active": false, "kinetic_energy": "I 98%", "motion": "stretches Zn–I symmetrically"}, {"frequency_cm-1": 132, "symmetry": "B2g", "relative_intensity": null, "raman_active": true, "kinetic_energy": "I 97%", "motion": "stretches Zn–I symmetrically"}, {"frequency_cm-1": 133, "symmetry": "B1u (∥ c)", "relative_intensity": 0, "raman_active": false, "kinetic_energy": "I 97%", "motion": "stretches Zn–I symmetrically"}, {"frequency_cm-1": 133, "symmetry": "Ag", "relative_intensity": null, "raman_active": true, "kinetic_energy": "I 96%", "motion": "stretches Zn–I symmetrically"}, {"frequency_cm-1": 173, "symmetry": "Ag", "relative_intensity": null, "raman_active": true, "kinetic_energy": "Zn 66%, I 34%", "motion": "stretches Zn–I antisymmetrically"}, {"frequency_cm-1": 177, "symmetry": "B3u (∥ a)", "relative_intensity": 83, "raman_active": false, "kinetic_energy": "Zn 67%, I 33%", "motion": "stretches Zn–I antisymmetrically"}, {"frequency_cm-1": 177, "symmetry": "B1u (∥ c)", "relative_intensity": 71, "raman_active": false, "kinetic_energy": "Zn 66%, I 33%", "motion": "stretches Zn–I antisymmetrically"}, {"frequency_cm-1": 178, "symmetry": "B2g", "relative_intensity": null, "raman_active": true, "kinetic_energy": "Zn 67%, I 33%", "motion": "stretches Zn–I antisymmetrically"}, {"frequency_cm-1": 182, "symmetry": "B1g", "relative_intensity": null, "raman_active": true, "kinetic_energy": "Zn 70%, I 30%", "motion": "stretches Zn–I antisymmetrically"}, {"frequency_cm-1": 182, "symmetry": "Ag", "relative_intensity": null, "raman_active": true, "kinetic_energy": "Zn 70%, I 29%", "motion": "stretches Zn–I antisymmetrically"}, {"frequency_cm-1": 183, "symmetry": "Au", "relative_intensity": null, "raman_active": false, "kinetic_energy": "Zn 70%, I 30%", "motion": "stretches Zn–I antisymmetrically"}, {"frequency_cm-1": 183, "symmetry": "B3g", "relative_intensity": null, "raman_active": true, "kinetic_energy": "Zn 71%, I 29%", "motion": "stretches Zn–I antisymmetrically"}, {"frequency_cm-1": 183, "symmetry": "B2u (∥ b)", "relative_intensity": 100, "raman_active": false, "kinetic_energy": "Zn 71%, I 29%", "motion": "stretches Zn–I antisymmetrically"}, {"frequency_cm-1": 184, "symmetry": "B2g", "relative_intensity": null, "raman_active": true, "kinetic_energy": "Zn 70%, I 30%", "motion": "stretches Zn–I antisymmetrically"}, {"frequency_cm-1": 184, "symmetry": "B1u (∥ c)", "relative_intensity": 15, "raman_active": false, "kinetic_energy": "Zn 71%, I 29%", "motion": "stretches Zn–I antisymmetrically"}, {"frequency_cm-1": 189, "symmetry": "B3u (∥ a)", "relative_intensity": 8, "raman_active": false, "kinetic_energy": "Zn 68%, I 31%", "motion": "stretches Zn–I antisymmetrically"}]}, "ground_state": {"method": "r²SCAN+rVV10", "program": "dft", "energy_above_hull_meV_per_atom": 0, "magnetic_order": "none"}, "notes_on_the_results": {"notes": ["The second strongest line, at 177 cm⁻¹, is 83% as strong as the strongest, so a small error could make them change places.", "The Born charges, as means over directions and each element's atoms, are 1.33 for Cs, 1.88 for Zn and −1.13 for I. A line's dipole needn't follow from the mean Born charges, since their principal values run from −1.70 to −0.79 for I.", "The lowest vibration at Γ, at 8 cm⁻¹, is too near zero to tell whether the crystal would distort.", "The remaining notes are on the crystal's structure and ground state.", "The ground state's band edges weren't searched for again with spin–orbit coupling, so its gap with that may be too wide."]}, "run_times": {"this_property": ["r²SCAN+rVV10 finite-difference Γ-point phonons with their ground state (28 atoms, 12 k-points): 6.9 min on 16 vCPUs (Intel Xeon).", "r²SCAN DFPT permittivity and Born charges with their ground state (28 atoms, 12 k-points, further k-points of its own for the field's response): 3.4 min on 16 vCPUs (Intel Xeon).", "Together these used 2.8 vCPU-hours."]}}